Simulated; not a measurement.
{"material": "AlN with Y on 25% of the cation sites, stress-free", "series": ["AlN with 12 X on cation sites, in a cell of 48 formula units, stress-free: the element X changes", "AlN with n Y on cation sites, in a cell of 48 formula units, stress-free: the number n changes", "AlN with 12 Y on cation sites, in a cell of 48 formula units, stress-free: the dopants' arrangement changes"], "method": "Plane-wave PAW DFT in our DFT code, with static nuclei, in a neutral periodic cell of 48 formula units, Al36Y12N48. Structures were searched with the learned potential PET-MAD, which also proposed the steps, and relaxed on r²SCAN+rVV10's forces at the k-point (¼, ¼, ¼). Values in r²SCAN, PBEsol and LDA are each relaxed again in that functional, on its own lattice, and HSE06's are single points on the r²SCAN+rVV10 structures. Energies, gaps and charges are taken on four k-points that include Γ, after a search for lower electronic states, which also tries spin in the main method, and in the others if the gap is narrow. A gap is between the last filled and the first empty level there, a defect's included. The smooth cutoff is centred at 570 eV, or 510 eV in HSE06. The cell's size and c/a are free, and it keeps its hexagonal shape. The cations are in one fixed quasi-random arrangement. Coordinations are Hoppe's effective ones, with their weighted bond lengths. The dopants' and vacancies' sites aren't searched again in the reversed state, so it can differ in energy. Uniform reversal is a climbing elastic band on which the columns of atoms along c are held in step. The atoms are otherwise free. A barrier is its top over the starting state. That top wasn't tested for a second unstable direction, so a lower way may lie beside it. The polarisation is half the charge that a reversal moves along c, by Berry phases. Those phases, and the images' and the reversed state's energies, are at (¼, ¼, ¼). The steepest slope is the field along c at which the band's own path would run downhill throughout. Nothing is relaxed in a field, so it only estimates the intrinsic coercive field. Real films switch by nuclei and moving walls, at lower fields. The free path holds no atoms, and its barrier depends on the cell's size. It was searched with PET-MAD, on which its way between the saddles rests. The other methods have only the saddle that is highest in the main one.", "known_errors": ["The checks against measurements give mean differences, for r²SCAN+rVV10 unless another method is named. Our marks were set beforehand. A value's is in brackets, and changes between compositions or stresses have to be within 50% of their size, with 80% going the right way.", "The polarisation, against the remanent one of AlScN, AlBN, AlYN, AlGdN, GaScN and ZnMgO films: 7% off on 15 values (mark 10%); the changes are 37% off; 6 of 6 go the right way. This met our marks.", "The steepest slope of a uniform reversal's energy against its polarisation, in stress-free cells, against alloy films' coercive fields: 4.0 times as large on 9 values (mark 50%). This missed our marks. In clamped AlScN it's 6 times. Films switch by nuclei and moving walls.", "That slope's relative changes, against those of coercive fields: the changes are 39% off; 12 of 14 go the right way. This met our marks.", "Barriers have no measured values. Other dopants weren't checked, nor the effects of vacancies.", "VASP's r²SCAN+rVV10 differs by 1% on 6 barriers (of 228 meV per formula unit on average).", "In undoped crystals, on 24 barriers (of 409 meV per formula unit on average), the differences from the RPA are 3% for r²SCAN+rVV10, 4% for r²SCAN, 8% for PBEsol, 4% for LDA and 2% for HSE06.", "The free path is searched twice, the second time harder, and the lower sound one is kept. ", "Our DFT code warns that the Berry phases' mesh is coarse, but 2×2×4 k-points changed 7 polarisations by 0.2% at most.", "Another quasi-random arrangement of the dopants changed 12 uniform barriers by 4% on average, and 19 meV per formula unit at most."], "starting_state": {"r²SCAN+rVV10": {"a_A": 3.283, "c_A": 5.119, "c_over_a": 1.559, "mean_u": 0.3901, "least_and_most_buckling_of_a_column_A": [0.17, 0.71], "volume_per_cation_site_A3": 23.9, "by_element": {"Al": {"coordination": 3.9, "bond_A": 1.914, "bader_charge_e": 2.49}, "Y": {"coordination": 4.1, "bond_A": 2.224, "bader_charge_e": 1.97}, "N": {"coordination": 3.5, "bond_A": 1.944, "bader_charge_e": -2.36}}}, "gap_eV": {"r²SCAN+rVV10": 3.36, "HSE06": 4.14}}, "uniform_reversal": {"by the layered hexagonal structure": {"motion": "Each buckled layer flattens, and buckles the other way.", "barrier_meV_per_formula_unit": {"r²SCAN+rVV10": 234.2, "r²SCAN": 241.8, "PBEsol": 188.7, "LDA": 190.7, "HSE06": 226.5}, "polarisation_uC_per_cm2": {"r²SCAN+rVV10": 112.2, "r²SCAN": 112.2, "PBEsol": 111.0, "LDA": 112.5}, "steepest_slope_as_a_field_there_and_back_MV_per_cm": {"r²SCAN+rVV10": [27.2, 24.8], "r²SCAN": [28.2, 25.7], "PBEsol": [22.6, 20.6], "LDA": [23.2, 21.1]}, "reversed_state's_energy_meV_per_formula_unit": {"r²SCAN+rVV10": 10.8, "r²SCAN": 10.8, "PBEsol": 9.7, "LDA": 10.1}, "r²SCAN+rVV10": {"anions'_mean_travel_against_the_cations_A": 1.12, "effective_charge_of_an_anion_over_that_travel_e": -2.99, "images": {"charge_switched_uC_per_cm2": [0.0, 6.7, 15.8, 29.0, 48.4, 75.8, 110.5, 145.8, 174.2, 194.0, 207.7, 217.4, 224.5], "energy_meV_per_formula_unit": [0.0, 12.0, 46.3, 98.7, 159.9, 212.5, 233.7, 213.0, 162.4, 105.3, 55.6, 22.5, 10.8], "largest_force_left_eV_per_A": 0.04}}, "top": {"r²SCAN+rVV10": {"a_A": 3.454, "c_A": 4.469, "c_over_a": 1.294, "mean_u": 0.4982, "least_and_most_buckling_of_a_column_A": [-0.01, 0.03], "volume_per_cation_site_A3": 23.09, "by_element": {"Al": {"coordination": 4.1, "bond_A": 1.962, "bader_charge_e": 2.5}, "Y": {"coordination": 4.7, "bond_A": 2.235, "bader_charge_e": 1.96}, "N": {"coordination": 3.9, "bond_A": 2.0, "bader_charge_e": -2.36}}}, "gap_eV": {"r²SCAN+rVV10": 2.06, "HSE06": 2.76}}}}, "lowest_free_path_found": {"search": "PET-MAD relaxed 10 paths, towards 1 reversed state. The one that was kept, by its r²SCAN+rVV10 top, began as the route by the layered hexagonal structure, taken by single columns. It has 18 high summits in PET-MAD, of which r²SCAN+rVV10 refined 1.", "barrier_meV_per_formula_unit": {"r²SCAN+rVV10": 58.4, "r²SCAN": 53.6, "PBEsol": 59.5, "LDA": 62.9, "HSE06": 52.9}, "r²SCAN+rVV10": {"barrier_eV_per_cell": 2.8, "barrier_over_the_lowest_uniform_one": 0.25, "columns_at_the_top": {"under a fifth of the way": 7, "on their way": 1, "over four fifths of the way": 16}}, "top": {"r²SCAN+rVV10": {"a_A": 3.288, "c_A": 5.221, "c_over_a": 1.588, "mean_u": 0.5395, "least_and_most_buckling_of_a_column_A": [-0.75, 0.73], "volume_per_cation_site_A3": 24.44, "by_element": {"Al": {"coordination": 3.9, "bond_A": 1.904, "bader_charge_e": 2.49}, "Y": {"coordination": 4.1, "bond_A": 2.235, "bader_charge_e": 1.99}, "N": {"coordination": 3.4, "bond_A": 1.933, "bader_charge_e": -2.36}}}, "gap_eV": {"r²SCAN+rVV10": 3.04, "HSE06": 3.73}}}, "changes": {"from": "AlN, stress-free", "the barrier to uniform reversal by the layered hexagonal structure, in meV per formula unit": {"r²SCAN+rVV10": 8.0, "r²SCAN": 7.0, "PBEsol": -5.8, "LDA": -3.4, "HSE06": 2.9, "methods_agree_on_the_sign": "no"}, "the barrier on the lowest free path found, in meV per formula unit": {"r²SCAN+rVV10": -36.6, "r²SCAN": -37.8, "PBEsol": -33.0, "LDA": -33.1, "HSE06": -39.1, "methods_agree_on_the_sign": "yes"}, "the polarisation that reverses by the layered hexagonal structure, in μC/cm²": {"r²SCAN+rVV10": -22.8, "r²SCAN": -22.5, "PBEsol": -22.8, "LDA": -23.5, "methods_agree_on_the_sign": "yes"}}, "r²SCAN+rVV10_structure_at_the_top_by_the_layered_hexagonal_structure": {"cell_A": [[10.362, 0.0, 0.0], [0.0, 11.965, 0.0], [0.0, 0.0, 8.939]], "fractional_positions": {"Al": "0.9941 0.0069 0.9701; 0.1463 0.2537 0.9857; 0.9926 0.1614 0.2284; 0.1582 0.4162 0.2066; 0.9944 0.0050 0.4760; 0.1462 0.2553 0.4593; 0.9908 0.1684 0.7169; 0.1481 0.4145 0.7375; 0.9938 0.5015 0.9607; 0.9995 0.6705 0.2414; 0.1505 0.9220 0.2337; 0.9954 0.5002 0.4841; 0.1531 0.7569 0.4747; 0.9896 0.6664 0.7061; 0.1523 0.9200 0.7145; 0.3224 0.1793 0.2267; 0.5061 0.4116 0.2273; 0.5097 0.2481 0.4659; 0.3339 0.4913 0.9749; 0.5100 0.7423 0.9608; 0.5084 0.9202 0.2331; 0.5108 0.7521 0.4844; 0.5115 0.9112 0.7141; 0.8394 0.2490 0.9618; 0.6754 0.1580 0.2434; 0.6763 0.9955 0.4766; 0.8351 0.2471 0.4822; 0.6761 0.1603 0.7043; 0.8400 0.4164 0.7198; 0.6765 0.5055 0.9654; 0.8371 0.7490 0.9619; 0.8450 0.9174 0.2407; 0.6783 0.5005 0.4774; 0.8378 0.7532 0.4817; 0.6811 0.6709 0.7167; 0.8419 0.9161 0.7060", "Y": "0.1452 0.7527 0.9741; 0.3319 0.9989 0.9776; 0.5105 0.2500 0.9849; 0.3344 0.9999 0.4718; 0.3164 0.1777 0.7203; 0.5140 0.4176 0.7208; 0.3330 0.6675 0.2231; 0.3219 0.4835 0.4681; 0.3285 0.6711 0.7220; 0.6815 0.9913 0.9718; 0.8427 0.4101 0.2228; 0.6754 0.6724 0.2239", "N": "0.9960 0.0053 0.2295; 0.1466 0.2523 0.2198; 0.9962 0.1644 0.4738; 0.1356 0.4079 0.4672; 0.9966 0.0071 0.7153; 0.1319 0.2617 0.7252; 0.9924 0.1665 0.9706; 0.1532 0.4179 0.9760; 0.0183 0.5166 0.2220; 0.1473 0.7630 0.2365; 0.9965 0.6628 0.4800; 0.1436 0.9156 0.4694; 0.9980 0.5041 0.7207; 0.1384 0.7617 0.7093; 0.9731 0.6534 0.9657; 0.1442 0.9307 0.9761; 0.3355 0.0040 0.2252; 0.5078 0.2423 0.2396; 0.3223 0.1952 0.4562; 0.5248 0.4100 0.4621; 0.3286 0.9808 0.7195; 0.5185 0.2346 0.7076; 0.3091 0.1861 0.9890; 0.5102 0.4333 0.9795; 0.3323 0.4710 0.2090; 0.5025 0.7691 0.2299; 0.3307 0.6818 0.4750; 0.5224 0.9104 0.4812; 0.3119 0.4815 0.7349; 0.5231 0.7521 0.7127; 0.3505 0.6562 0.9725; 0.5047 0.8946 0.9640; 0.6741 0.9956 0.2390; 0.8332 0.2296 0.2334; 0.6724 0.1601 0.4733; 0.8360 0.4158 0.4853; 0.6773 0.9972 0.7083; 0.8315 0.2493 0.7086; 0.6926 0.1700 0.9709; 0.8379 0.4114 0.9564; 0.6578 0.4921 0.2181; 0.8561 0.7630 0.2358; 0.6741 0.6644 0.4831; 0.8390 0.9177 0.4769; 0.6943 0.5128 0.7235; 0.8367 0.7555 0.7064; 0.6757 0.6697 0.9580; 0.8611 0.9018 0.9678"}}, "run_times": ["one route's r²SCAN+rVV10 relaxations and elastic bands in our DFT code, with starts and steps from PET-MAD (96 atoms): 765 s on 4 vCPUs (AMD EPYC).", "a search for paths with PET-MAD, and its r²SCAN+rVV10 saddles in our DFT code, 2 runs (96 atoms): 2,907 to 5,844 s each on 16 vCPUs (AMD EPYC, Intel Xeon).", "r²SCAN+rVV10 single points in our DFT code, with a search for lower electronic states and Bader charges (96 atoms): 378 s on 16 vCPUs (AMD EPYC).", "the phases, bands and saddle relaxed again in r²SCAN, in our DFT code, with steps from PET-MAD (96 atoms): 601 s on 8 vCPUs (AMD EPYC).", "r²SCAN single points in our DFT code, with a search for lower electronic states (96 atoms): 204 s on 16 vCPUs (AMD EPYC).", "the phases, bands and saddle relaxed again in PBEsol, in our DFT code, with steps from PET-MAD (96 atoms): 490 s on 8 vCPUs (AMD EPYC).", "PBEsol single points in our DFT code, with a search for lower electronic states (96 atoms): 53 s on 16 vCPUs (Intel Xeon).", "the phases, bands and saddle relaxed again in LDA, in our DFT code, with steps from PET-MAD (96 atoms): 447 s on 8 vCPUs (AMD EPYC).", "LDA single points in our DFT code, with a search for lower electronic states (96 atoms): 49 s on 16 vCPUs (AMD EPYC).", "HSE06 single points in our DFT code, with a search for lower electronic states (96 atoms): 39 s on one H200.", "r²SCAN+rVV10 single points in our DFT code, with a search for lower electronic states and Berry phases (96 atoms): 330 s on 8 vCPUs (AMD EPYC).", "r²SCAN single points in our DFT code, with a search for lower electronic states and Berry phases (96 atoms): 288 s on 16 vCPUs (AMD EPYC).", "PBEsol single points in our DFT code, with a search for lower electronic states and Berry phases (96 atoms): 82 s on 16 vCPUs (Intel Xeon).", "LDA single points in our DFT code, with a search for lower electronic states and Berry phases (96 atoms): 63 s on 16 vCPUs (AMD EPYC)."]}